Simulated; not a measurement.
{"formula": "Cu2HfTe2Se", "space_group": "C2/m", "property": "band gap under pressure", "method": {"name": "r²SCAN, from cells of slightly less and more volume with the shape and atoms relaxed, at 0 K", "program": "dft", "known_error": "In our tests of r²SCAN on nine mostly stiff crystals without moments, the gap's dE/d ln V was on average 1.0 eV from the measured one and its dE/dP 7 meV per GPa, though a soft crystal's error per GPa can be many times that."}, "notes": ["The remaining notes are on the crystal's structure and ground state.", "The ground state's two gaps alone don't show whether spin–orbit coupling has inverted the bands.", "r²SCAN puts Cu's and Ag's filled d levels too high, so such a compound's gap is typically 0.6 to 1.1 eV too narrow, and can close."], "caution": "Some of these results are doubtful; see the notes after them.", "values": {"gap_slope_with_pressure_meV_per_GPa": -77.2, "gap_slope_with_log_volume_eV": 3.22, "least_direct_gap_slope_with_log_volume_eV": 2.14, "hydrostatic_bulk_modulus_GPa": 41.7}, "structure": {"cell": {"a": 20.429, "b": 4.021, "c": 7.226, "beta": 101.54}, "sites": [["Cu", "4i", 0.0511, 0, 0.1441], ["Cu", "4i", 0.2857, 0, 0.5787], ["Hf", "4i", 0.3557, 0, 0.9602], ["Te", "4i", 0.0741, 0, 0.8012], ["Te", "4i", 0.25, 0, 0.2158], ["Se", "4i", 0.4075, 0, 0.6716]], "relaxed_in": "r²SCAN", "starting_structure": "a calculated one from the Open Quantum Materials Database"}, "ground_state": {"method": "r²SCAN", "program": "dft", "energy_above_hull_meV_per_atom": 32, "band_gap_eV": 0.13, "band_gap_with_spin_orbit_eV": 0.06, "magnetic_order": "none"}, "notes_on_the_results": {"notes": ["With 1% less and more volume (steps of 0.01 in ln V), and the shape and atoms relaxed, the pressure changes by +0.43 and −0.40 GPa, which is a bulk modulus of 41.7 GPa. Each 1% of volume changes a by 0.32%, b by 0.23% and c by 0.51%, and the angles too.", "The r²SCAN gap changes by −32 meV when squeezed and by +32 meV when stretched, so dE/d ln V is 3.22 eV and dE/dP is −77.2 meV per GPa.", "The least direct gap changes by −22 meV when squeezed and by +21 meV when stretched, so its dE/d ln V is 2.14 eV and its dE/dP is −51.3 meV per GPa.", "Spin–orbit coupling more than halves the gap in r²SCAN, so these values, which leave it out, may be far off."]}, "run_times": {"this_property": ["r²SCAN relaxation in a fixed cell, 7 runs (12 atoms, 135 k-points): from 15 s (1 step) to 53 s (5 steps) on 16 vCPUs (Intel Xeon), summing to 3.7 min.", "r²SCAN single point with band energies, 3 runs (12 atoms, 100 k-points, bands at 139 k-points): 16 to 31 s each on 16 vCPUs, summing to 69 s.", "Together these used 77 vCPU-minutes."]}}